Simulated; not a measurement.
{"material": "amorphous SiO₂/largely crystalline HfO₂ with an oxide layer of Ti", "family": "dipole layers between amorphous silica and largely crystalline hafnia", "design": {"dopant": "Ti", "codopant": null, "share": 50}, "added_cations_1e14_per_cm2": {"Ti": 7.26}, "method": "Learned potentials made this structure. NEP89 quenched the two films, and PET-MAD relaxed them, and then, with every mass set to 25 u, melted the middle of the stack at 5000 K, held it at 3200 K for 4.5 ps, cooled it to 1400 K in 9 ps and then to 100 K, and relaxed it. r²SCAN at 500 eV (PAW, Γ point, dipole correction) then relaxed it for up to 12 steps, towards 0.12 eV/Å. Atoms tagged 0 stayed where the potentials put them, and those tagged 2 moved as one body. The undoped stacks' and crystalline oxides' values were calculated beforehand in the DFT code, with the same PAW files. A threshold shift is the vacuum step of a blank, which is the same stack with a layer of HfO₂, less this stack's.", "check_against_measurements": "This method missed its check: for six elements, differences between mean shifts were 0.32 V off, where 0.25 was allowed and predicting no change gives 0.44. That supports a large change's direction, and not its size. The other quantities are unchecked. Measured with Ti alone, in other stacks: about +0.25 V for 1 nm of its oxide (Maeng et al., Applied Physics Letters 96, 082905, 2010).", "limits": "There is no silicon channel, gate metal or fixed charge, and the layer was put at the interface by hand. The potentials have no explicit long-range electrostatics. PET-MAD's energies favour large dipoles more than r²SCAN's do, so it probably exaggerates differences between layers. The slab's free faces can set its gap. The melt's height is fixed by an assumed volume for each oxide, which the added thickness mostly repeats.", "note": "This is one small glass. Its step scatters from glass to glass by 0.6 to 1.2 V, depending on the layer, so only the mean of many is a prediction. A state's shares are as the DFT code divides it among the atoms, and another division would give other shares.", "zero_of_the_shifts": "The blank only adds HfO₂ to HfO₂, which should shift nothing, yet its vacuum step lies 0.26 ± 0.05 V from that of the stack with no layer, for an unknown cause. So the zero of these shifts is unsure by about that much, and those from the blank were mostly more negative than the measured ones. This layer's mean shift is negative from the blank and positive from the stack with no layer, so the calculation doesn't show which way it moves a threshold.", "threshold_shift_of_all_cells_V": {"mean": -0.029, "standard_error": 0.062, "cells": 127, "mean_from_the_stack_with_no_layer": 0.234}, "r2SCAN": {"vacuum_step_hafnia_less_silica_eV": -1.495, "slab_gap_eV": 2.303, "highest_filled_state_shares": {"O": 0.93, "Si": 0.07, "Hf": 0.0, "Ti": 0.0}, "lowest_empty_state_shares": {"O": 0.17, "Si": 0.0, "Hf": 0.03, "Ti": 0.79}, "threshold_shift_V": 0.611, "largest_force_left_eV_per_angstrom": 0.082, "dopants": {"Ti": {"effective_coordination_number": 4.52, "oxygen_bond_angstrom": 1.895, "share_of_its_oxygens_on_Si": 0.19, "share_of_its_oxygens_on_Hf": 0.58}}, "Si_O_Si_bridges": 43, "oxygens_on_one_Si": 9, "O_O_bonds": 0}, "structure_from_the_learned_potentials": {"cell_angstrom": [10.5, 10.5, 29.0], "elements": "O Si O O O O Si O O O Si O O Si O O Si Si Si O O Si O O O Si Si O Si O O O Si O O Si Si O O Si O Si O Si O O O O Si Si O O Si O O Si O O Si O O O O O O O Si O O O Si O O O Hf O O O O O Hf O O Hf O O Hf O O O Hf O O O Hf O O O Hf O Hf O O O O O O O O O O O Hf O O Hf Hf Hf O O Hf O O Hf Hf Hf Hf Hf Hf Hf O O O Hf Hf Hf O O O O O O Hf O Ti Ti O O O Ti O O O Ti Ti O O O O Ti O Ti Ti O O O O O", "tags": "010010001011001101110100101100110100100110001000000100100001011101101111112212221112112212212112212111222112122222112122222121222111111121111212111111111111111111111111", "positions_angstrom": [[7.891, 5.193, 6.527], [9.328, 1.891, 10.562], [6.822, 0.282, 8.256], [1.609, 0.13, 8.207], [1.742, 2.109, 10.415], [0.536, 1.276, 6.086], [8.693, 3.921, 7.191], [8.406, 7.182, 8.228], [1.448, 4.844, 14.349], [0.491, 7.145, 8.12], [8.819, 4.836, 10.256], [7.804, 1.736, 10.06], [2.058, 3.404, 5.577], [9.74, 7.282, 9.167], [9.884, 6.072, 10.253], [9.435, 8.936, 12.703], [4.563, 2.6, 8.465], [2.145, 7.875, 11.821], [4.747, 7.161, 13.214], [6.646, 8.351, 10.045], [5.439, 8.671, 7.96], [10.176, 9.508, 11.382], [3.94, 5.146, 5.438], [1.858, 6.798, 5.847], [1.291, 7.159, 13.044], [4.308, 0.776, 6.137], [6.283, 6.841, 10.624], [2.918, 3.653, 12.244], [6.03, 9.64, 9.11], [7.02, 7.79, 6.054], [7.651, 2.233, 14.678], [6.138, 1.106, 12.694], [7.302, 1.797, 8.523], [9.716, 8.703, 10.01], [4.41, 7.724, 5.692], [0.564, 7.515, 6.524], [4.9, 0.63, 11.744], [9.622, 7.086, 5.896], [4.414, 2.258, 5.388], [2.83, 3.316, 10.682], [9.795, 0.625, 11.486], [1.221, 1.483, 9.009], [6.127, 2.892, 8.563], [3.434, 6.524, 6.174], [5.999, 6.998, 12.214], [3.928, 3.719, 7.511], [5.436, 10.142, 5.779], [4.317, 1.161, 7.728], [8.194, 6.815, 6.648], [3.628, 3.622, 5.922], [8.135, 2.38, 7.239], [5.16, 7.77, 14.65], [0.884, 2.815, 6.506], [3.536, 6.479, 7.784], [10.117, 1.522, 9.185], [1.424, 10.497, 6.585], [8.848, 4.271, 8.752], [2.868, 0.084, 5.849], [5.616, 8.594, 6.343], [9.343, 3.484, 11.09], [0.703, 9.109, 6.266], [1.956, 2.758, 17.587], [2.73, 4.701, 9.805], [5.313, 10.486, 10.322], [10.112, 3.799, 6.418], [4.151, 2.59, 10.03], [3.379, 6.162, 9.427], [1.507, 2.741, 8.022], [4.927, 6.262, 9.931], [3.632, 8.067, 12.453], [6.144, 1.769, 14.223], [2.449, 7.167, 10.353], [9.998, 8.466, 18.791], [4.782, 8.708, 17.838], [10.029, 0.556, 22.083], [8.281, 9.939, 21.796], [1.079, 0.381, 18.096], [6.529, 9.617, 23.607], [8.28, 7.216, 21.604], [8.277, 1.966, 21.596], [1.211, 1.973, 19.468], [4.917, 3.294, 17.789], [9.683, 5.56, 16.012], [4.778, 8.47, 23.185], [10.027, 6.274, 20.061], [8.009, 3.332, 17.569], [1.278, 8.472, 23.188], [1.277, 4.693, 21.798], [5.62, 0.858, 15.482], [4.778, 9.94, 21.793], [8.278, 3.217, 23.182], [3.07, 3.277, 19.726], [8.279, 4.691, 21.796], [4.851, 0.738, 18.017], [6.5, 4.695, 18.236], [3.03, 1.925, 23.552], [3.033, 7.176, 23.561], [2.882, 0.475, 16.395], [6.528, 5.805, 22.087], [2.993, 8.496, 19.711], [1.267, 7.135, 19.376], [10.424, 0.289, 15.853], [4.776, 4.692, 21.797], [6.525, 7.177, 23.555], [6.527, 1.925, 23.55], [1.197, 5.535, 18.067], [1.727, 8.445, 17.597], [4.774, 7.217, 21.601], [4.601, 5.955, 17.959], [4.776, 1.966, 21.596], [10.025, 1.924, 23.555], [1.278, 9.941, 21.795], [3.028, 0.556, 22.081], [1.275, 7.219, 21.606], [10.117, 3.277, 19.036], [8.317, 2.046, 19.378], [8.28, 8.469, 23.187], [2.946, 4.572, 18.178], [3.027, 9.618, 23.608], [1.275, 1.968, 21.598], [4.777, 3.217, 23.182], [10.03, 9.616, 23.611], [10.026, 7.174, 23.564], [4.478, 6.304, 15.819], [10.028, 5.807, 22.09], [3.119, 9.968, 18.235], [1.276, 3.219, 23.184], [6.53, 0.554, 22.08], [3.027, 5.807, 22.089], [6.508, 9.838, 18.18], [10.368, 8.17, 15.656], [3.037, 0.749, 19.88], [6.612, 0.72, 19.862], [8.322, 7.296, 19.426], [4.712, 7.401, 19.491], [4.835, 2.132, 19.529], [6.527, 4.365, 23.61], [6.472, 6.025, 19.847], [6.522, 5.658, 16.28], [9.959, 0.946, 20.022], [6.577, 8.564, 19.706], [10.028, 4.364, 23.612], [4.19, 2.09, 16.153], [3.026, 4.365, 23.612], [1.06, 6.587, 14.792], [1.299, 1.583, 16.229], [8.371, 5.702, 18.138], [7.733, 8.145, 17.452], [6.595, 3.272, 19.721], [8.664, 1.319, 15.946], [3.014, 5.989, 19.904], [2.533, 6.955, 15.643], [8.113, 10.238, 15.145], [3.002, 4.025, 14.045], [9.691, 4.214, 17.367], [4.98, 2.927, 14.381], [3.483, 0.685, 12.274], [7.407, 5.617, 10.56], [4.182, 5.684, 13.786], [9.053, 8.878, 14.46], [2.388, 2.394, 14.953], [8.093, 6.642, 16.271], [0.206, 9.293, 17.278], [10.112, 2.714, 16.258], [8.103, 0.713, 17.696], [1.28, 9.223, 11.488], [3.565, 4.431, 16.042], [8.015, 7.427, 14.648]]}, "structure_after_r2SCAN": {"cell_angstrom": [10.5, 10.5, 29.0], "elements": "O Si O O O O Si O O O Si O O Si O O Si Si Si O O Si O O O Si Si O Si O O O Si O O Si Si O O Si O Si O Si O O O O Si Si O O Si O O Si O O Si O O O O O O O Si O O O Si O O O Hf O O O O O Hf O O Hf O O Hf O O O Hf O O O Hf O O O Hf O Hf O O O O O O O O O O O Hf O O Hf Hf Hf O O Hf O O Hf Hf Hf Hf Hf Hf Hf O O O Hf Hf Hf O O O O O O Hf O Ti Ti O O O Ti O O O Ti Ti O O O O Ti O Ti Ti O O O O O", "tags": "010010001011001101110100101100110100100110001000000100100001011101101111112212221112112212212112212111222112122222112122222121222111111121111212111111111111111111111111", "positions_angstrom": [[7.891, 5.193, 6.527], [9.329, 1.911, 10.55], [6.822, 0.282, 8.256], [1.609, 0.13, 8.207], [1.74, 2.123, 10.402], [0.536, 1.276, 6.086], [8.693, 3.921, 7.191], [8.406, 7.182, 8.228], [1.345, 4.768, 14.14], [0.491, 7.145, 8.12], [8.822, 4.846, 10.25], [7.809, 1.744, 10.052], [2.058, 3.404, 5.577], [9.74, 7.282, 9.167], [9.886, 6.083, 10.258], [9.439, 8.9, 12.564], [4.563, 2.6, 8.465], [2.152, 7.912, 11.696], [4.73, 7.19, 13.107], [6.687, 8.39, 10.039], [5.439, 8.671, 7.96], [10.195, 9.538, 11.294], [3.94, 5.146, 5.438], [1.858, 6.798, 5.847], [1.254, 7.116, 12.817], [4.308, 0.776, 6.137], [6.307, 6.866, 10.582], [2.953, 3.677, 12.154], [6.03, 9.64, 9.11], [7.02, 7.79, 6.054], [7.587, 2.135, 14.362], [6.049, 1.204, 12.358], [7.302, 1.797, 8.523], [9.721, 8.735, 9.936], [4.41, 7.724, 5.692], [0.564, 7.515, 6.524], [4.736, 0.692, 11.552], [9.622, 7.086, 5.896], [4.414, 2.258, 5.388], [2.828, 3.329, 10.624], [9.807, 0.642, 11.463], [1.221, 1.483, 9.009], [6.127, 2.892, 8.563], [3.434, 6.524, 6.174], [6.012, 7.034, 12.159], [3.928, 3.719, 7.511], [5.436, 10.142, 5.779], [4.317, 1.161, 7.728], [8.194, 6.815, 6.648], [3.628, 3.622, 5.922], [8.135, 2.38, 7.239], [5.132, 7.797, 14.547], [0.884, 2.815, 6.506], [3.536, 6.479, 7.784], [10.116, 1.534, 9.175], [1.424, 10.497, 6.585], [8.848, 4.271, 8.752], [2.868, 0.084, 5.849], [5.616, 8.594, 6.343], [9.339, 3.496, 11.087], [0.703, 9.109, 6.266], [1.92, 2.423, 17.19], [2.769, 4.704, 9.75], [5.116, 10.426, 10.193], [10.112, 3.799, 6.418], [4.155, 2.544, 10.036], [3.408, 6.174, 9.393], [1.507, 2.741, 8.022], [4.954, 6.284, 9.891], [3.621, 8.103, 12.354], [6.067, 1.729, 13.918], [2.462, 7.2, 10.249], [9.808, 8.22, 18.51], [4.633, 8.292, 17.319], [9.904, 0.228, 21.65], [8.157, 9.611, 21.363], [0.95, 0.127, 17.65], [6.405, 9.289, 23.175], [8.156, 6.888, 21.171], [8.152, 1.638, 21.164], [1.104, 1.688, 19.046], [4.787, 2.964, 17.363], [9.53, 5.291, 15.618], [4.654, 8.142, 22.752], [9.892, 5.946, 19.628], [7.933, 2.983, 17.124], [1.153, 8.144, 22.756], [1.153, 4.365, 21.366], [5.54, 0.664, 15.053], [4.654, 9.612, 21.36], [8.153, 2.889, 22.75], [2.971, 2.963, 19.346], [8.155, 4.363, 21.363], [4.711, 0.371, 17.576], [6.391, 4.374, 17.81], [2.905, 1.596, 23.119], [2.909, 6.848, 23.128], [2.724, 0.137, 15.927], [6.404, 5.477, 21.654], [2.926, 8.206, 19.304], [1.12, 6.824, 18.979], [10.225, 0.019, 15.435], [4.652, 4.364, 21.364], [6.401, 6.849, 23.123], [6.403, 1.597, 23.117], [1.03, 5.208, 17.65], [1.5, 8.173, 17.328], [4.65, 6.889, 21.168], [4.542, 5.608, 17.692], [4.652, 1.638, 21.163], [9.9, 1.595, 23.122], [1.153, 9.613, 21.363], [2.904, 0.228, 21.648], [1.151, 6.891, 21.173], [10.012, 2.982, 18.645], [8.219, 1.74, 18.973], [8.155, 8.141, 22.754], [2.824, 4.282, 17.803], [2.903, 9.29, 23.176], [1.15, 1.64, 21.166], [4.652, 2.889, 22.749], [9.906, 9.288, 23.179], [9.901, 6.846, 23.132], [4.382, 6.347, 15.673], [9.903, 5.479, 21.657], [2.969, 9.627, 17.798], [1.152, 2.891, 22.752], [6.406, 0.226, 21.648], [2.903, 5.479, 21.656], [6.394, 9.525, 17.727], [10.235, 7.938, 15.449], [2.907, 0.422, 19.431], [6.468, 0.406, 19.43], [8.185, 6.967, 19.025], [4.615, 7.104, 19.103], [4.715, 1.796, 19.097], [6.403, 4.037, 23.177], [6.395, 5.71, 19.447], [6.38, 5.446, 15.903], [9.853, 0.631, 19.592], [6.409, 8.268, 19.265], [9.903, 4.036, 23.179], [4.057, 1.747, 15.782], [2.902, 4.037, 23.179], [0.975, 6.507, 14.524], [1.19, 1.296, 15.782], [8.252, 5.379, 17.726], [7.625, 7.866, 17.06], [6.474, 2.957, 19.286], [8.525, 1.178, 15.639], [2.839, 5.692, 19.484], [2.425, 6.919, 15.398], [7.879, 10.095, 14.875], [2.955, 4.015, 13.941], [9.624, 3.988, 16.972], [4.905, 2.857, 14.205], [3.395, 0.663, 12.252], [7.412, 5.63, 10.533], [4.145, 5.72, 13.646], [8.971, 8.816, 14.279], [2.311, 2.257, 14.651], [7.967, 6.383, 15.841], [-0.016, 9.069, 17.013], [10.058, 2.463, 15.896], [8.021, 0.383, 17.36], [1.296, 9.27, 11.392], [3.41, 4.425, 15.791], [7.98, 7.298, 14.304]]}, "run_times": ["melt and quench of 2 cells with the learned potential PET-MAD, 64 runs (168 atoms): 2,288 to 5,323 s each on 4 vCPUs (AMD EPYC, Intel Xeon).", "r²SCAN relaxation, 128 runs (168 atoms): 71 to 881 s each on 16 vCPUs (AMD EPYC, Intel Xeon).", "HSE06 single point, 4 runs (168 atoms): 429 to 846 s each on 16 vCPUs (AMD EPYC, Intel Xeon)."]}